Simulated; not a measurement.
{"formula": "SiPN3", "space_group": "Cc", "property": "large polarons", "method": {"name": "r²SCAN, by Fröhlich's model and Feynman's solution of it, from the band masses, the Born charges and the vibrations at Γ", "program": "dft", "known_error": "In our tests on six simple semiconductors and halides, the electrons' coupling lay within 20% of the value that follows from measurements in five (listed by Devreese, arXiv:cond-mat/0004497) and was half of it in CuCl (whose measured phonon we took from memory), and holes, edges of d or f bands and compounds of Pb, Bi or Po weren't tested."}, "notes": ["Masses are in electron masses, at the polar phonons' energy from each band edge, and α is the Fröhlich coupling. The model leaves out short-range forces, which can trap a carrier whatever its α.", "Here k is in the reciprocal vectors of the cell that is given.", "The remaining notes are on the crystal's structure and ground state.", "The gap in r²SCAN is typically 20 to 30% too narrow, by our tests."], "caution": "The crystal's structure or ground state is in some doubt; see the notes after the results.", "values": {"electron_frohlich_coupling": 1.28, "electron_polaron_binding_meV": 153, "electron_polaron_mass_m_e": 0.88, "hole_frohlich_coupling": 2.33, "hole_polaron_binding_meV": 275, "hole_polaron_mass_m_e": 4.1, "mean_longitudinal_polar_phonon_meV": 116}, "structure": {"cell": {"a": 5.249, "b": 9.133, "c": 9.361, "beta": 90.18}, "sites": [["Si", "4a", 0, 0.1593, 0], ["Si", "4a", 0.1761, 0.3388, 0.2485], ["P", "4a", 0.0059, 0.1713, 0.4949], ["P", "4a", 0.1845, 0.331, 0.7462], ["N", "4a", 0.0749, 0.011, 0.4651], ["N", "4a", 0.1056, 0.4897, 0.7161], ["N", "4a", 0.2097, 0.2894, 0.4254], ["N", "4a", 0.222, 0.279, 0.919], ["N", "4a", 0.4612, 0.2844, 0.6749], ["N", "4a", 0.4698, 0.2848, 0.1693]], "relaxed_in": "r²SCAN", "starting_structure": "a calculated one from the Alexandria database"}, "ground_state": {"method": "r²SCAN", "program": "dft", "energy_above_hull_meV_per_atom": 17, "magnetic_order": "none"}, "notes_on_the_results": {"notes": ["ε∞ is 3.94 and ε₀ is 7.65, and 1/ε∞ − 1/ε₀, as a mean over directions, is 0.123. The longitudinal polar modes that screen most lie between 61 and 178 meV.", "Electrons, at Γ: the conductivity mass is 0.62, and α uses ⟨√m⟩² = 0.92. Summed over the polar modes, α is 1.28, and with a mean phonon of 118 meV the length √(ħ/2mω) is 5.9 Å. That is only a few atomic spacings, so the model's values are rough. The polaron is bound by 153 meV, and its mass is 0.88. With the band's anisotropy, the coupling adds to the polaron's mass, to first order, as α = 1.93 would in a round band. By direction and band, the masses run from about 0.24 to 2.9 or more, so one mass stands for them only roughly.", "Holes, at a point near k = (0, 0, 0.38): the conductivity mass is 2.3, and α uses ⟨√m⟩² = 2.8. Summed over the polar modes, α is 2.33, and with a mean phonon of 114 meV the length √(ħ/2mω) is 3.5 Å. The polaron is bound by 275 meV, and its mass is 4.1. With the band's anisotropy, the coupling adds to the polaron's mass, to first order, as α = 2.97 would in a round band. By direction and band, the masses run from about 0.96 to 6.9 or more, so one mass stands for them only roughly. So heavy a carrier, with so short a length, may really be a small polaron, which this model doesn't describe. The band is no ellipsoid, and by a rough estimate its warping could change the polaron's mass by a tenth to a fifth.", "Each band within 0.12 eV of an edge is calculated out to 0.4 Å⁻¹ from it, and interpolated smoothly between the calculated directions. The conductivity mass is from the carriers' mean squared speed in those bands, by Boltzmann's weights. Their kT is set to two fifths of the phonons' energy, so that a parabolic band's current would be carried at that energy.", "For the coupling and the range of masses, a band is taken as a parabola in each direction, which understates α and the polaron's mass where it flattens further out. Where it doesn't reach the phonons' energy, the parabola is fitted where it comes nearest to that, and is rough. In the coupling, a split-off band counts by its Boltzmann factor at 300 K, or is left out if it's over 0.04 eV away and flat in some direction. A polaron's mass is the conductivity mass times the factor that Feynman's whole solution gives for the ellipsoid that best fits its band.", "The remaining notes are on the crystal's structure and ground state.", "Another structure of this formula, one from the Materials Project in space group P2_1, lies 8 meV per atom below the crystal."]}, "run_times": {"this_property": ["r²SCAN DFPT Γ-point phonons, permittivity and Born charges with their ground state (20 atoms, 48 k-points, further k-points of its own for the field's response): 54 s on 16 vCPUs (Intel Xeon).", "r²SCAN single point with band energies, 2 runs (20 atoms, 48 k-points): 21 s (bands at 105 k-points) and 32 s (bands at 197 k-points) on 16 vCPUs (Intel Xeon).", "Together these used 29 vCPU-minutes."]}}